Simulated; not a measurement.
{"formula": "Tl2Cd2(SO4)3", "space_group": "P2_13", "property": "relaxed structure and ground state", "method": {"name": "AM05", "program": "VASP 6.6.1", "in_general": "The crystal is relaxed with density functional theory in VASP, a plane-wave PAW code, using AM05, a GGA functional, with spin. DFT starts from a learned potential's guess (PET-MAD or PET-OMat) where that lies near the starting structure, and from the starting structure too where the guess goes far. A few collinear magnetic orders are tried wherever a moment survives, and the relaxation keeps the starting symmetry unless such an order lowers it. All this is at 0 K, for perfectly ordered crystals, without zero-point energy, spin–orbit coupling, a Hubbard U or long-range dispersion forces. VASP gives the energies, forces and stresses, and our own optimiser moves the atoms and the cell, with the stress corrected for the finite cutoff.", "caveats": ["Spin–orbit coupling, which is left out, may narrow this gap. In our tests on 202 insulators with thallium, pooled over methods from PBE and r²SCAN to hybrids and G₀W₀, it took 0.15 eV off the gap in the median, and up to 1.0."]}, "structure": {"cell": {"a": 10.487}, "sites": [["Tl", "4a", 0.0529, 0.0529, 0.0529], ["Tl", "4a", 0.8167, 0.8167, 0.8167], ["Cd", "4a", 0.3301, 0.3301, 0.3301], ["Cd", "4a", 0.5872, 0.5872, 0.5872], ["S", "12b", 0.014, 0.2254, 0.3749], ["O", "12b", -0.0091, 0.5929, 0.1782], ["O", "12b", 0.0132, 0.0718, 0.7366], ["O", "12b", 0.0305, 0.8159, 0.2238], ["O", "12b", 0.084, 0.8537, 0.7566]], "relaxed_in": "AM05", "starting_structure": "a measured one from the Crystallography Open Database", "before_relaxation": {"space_group": "P2_13", "cell": {"a": 10.421}, "sites": [["Tl", "4a", 0.0518, 0.0518, 0.0518], ["Tl", "4a", 0.8175, 0.8175, 0.8175], ["Cd", "4a", 0.3322, 0.3322, 0.3322], ["Cd", "4a", 0.5896, 0.5896, 0.5896], ["S", "12b", 0.0141, 0.2222, 0.3758], ["O", "12b", 0.0001, 0.5958, 0.1732], ["O", "12b", 0.0121, 0.061, 0.741], ["O", "12b", 0.038, 0.8161, 0.218], ["O", "12b", 0.0981, 0.8553, 0.747]]}}, "values": {"volume_Å3_per_atom": 15.18, "density_g_per_cm3": 5.31, "band_gap_eV": 4.26, "least_direct_gap_eV": 4.28, "magnetic_order": "none"}, "measured": ["Measured at 295 K: a = 10.421 Å (Guelylah et al., Acta Crystallographica C, 1996; COD 2005699). The relaxed volume is 1.9% larger. In the measured cell, the relaxed fractional coordinates put every atom within 0.18 Å of its measured place."], "notes_on_the_results": {"notes": ["Relaxed Tl₂Cd₂(SO₄)₃: space group P2_13, 76 atoms in the primitive cell, 15.18 Å³ per atom, 5.31 g/cm³", "Neighbours: Tl1 has 9 O (3 at 2.89, 3 at 3.07 and 3 at 3.35 Å) [6 more O at 3.72 to 3.76 Å]. Tl2 has 9 O (3 at 2.90, 3 at 3.18 and 3 at 3.33 Å) [6 more O at 3.48 to 3.55 Å]. Cd1 and Cd2 have 6 O at 2.26 to 2.31 Å [CdO₆ octahedron, angles 81 to 102°]. S has 4 O (2 at 1.48, 1 at 1.49 and 1 at 1.50 Å). O1 and O4 have 1 S at 1.49 to 1.50 Å, 1 Cd at 2.26 to 2.27 Å (S–O–Cd 127 to 139°) and 1 Tl at 2.89 to 2.90 Å. O2 and O3 have 1 S at 1.48 Å, 1 Cd at 2.29 to 2.31 Å (S–O–Cd 156 to 165°) and 2 Tl at 3.07 to 3.35 Å. The shortest Tl–S distance is 3.55 Å.", "Elemental S couldn't be calculated in AM05, so there is no formation energy.", "Elemental O couldn't be calculated in AM05, so there is no formation energy.", "Magnetism: no moments survive from a start with parallel spins.", "Band gap (AM05): 4.26 eV, indirect, from a point near k = (0.22, 0.03, 0.01) to Γ. At their nearest, the two edges' k-points lie 0.13 Å⁻¹ apart. The least direct gap is 4.28 eV, at a point near k = (0.06, 0.05, 0.03). Spin–orbit coupling, which is left out, may narrow this gap. In our tests on 202 insulators with thallium, pooled over methods from PBE and r²SCAN to hybrids and G₀W₀, it took 0.15 eV off the gap in the median, and up to 1.0. Here k is in the reciprocal axes of the conventional cell."]}, "run_times": {"this_calculation": ["The learned potential PET-MAD, first guess at the structure, which DFT may not use (76 atoms): 19 s on 4 vCPUs (AMD EPYC).", "VASP, AM05 single point (76 atoms, 4 k-points, spin-polarised, light settings): 8.0 min on 32 vCPUs (AMD EPYC).", "The learned potential PET-OMat, finite-difference Hessian to precondition DFT's relaxation, 2 runs (76 atoms): 15 to 16 s each on 4 vCPUs (AMD EPYC).", "VASP, AM05 relaxation, 2 runs (76 atoms): 24 min (3×3×3 k-mesh, 3 steps) and 34 min (4 k-points, 9 steps) on 32 vCPUs (AMD EPYC).", "VASP, AM05 single point with band energies (76 atoms, 3×3×3 k-mesh, bands at 43 k-points): 62 min on 32 vCPUs (Intel Xeon).", "Together these used 68 vCPU-hours."]}}